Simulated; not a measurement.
{"formula": "MgNi15Ge4", "space_group": "P4/mmm", "property": "magnetic ground state among collinear orders", "method": {"name": "r²SCAN", "program": "dft", "known_error": "On metals of V to Ni other than oxides and halides in our tests, it told rightly whether a magnet has a net moment or is an antiferromagnet in 82 of 96, made strong magnets' net moments 14% too large on average, and gave moments to 13 of 22 that have no magnetic order. Its competing phases and elements may have used any of our builds. Put on one zero, their energies agreed within 0.13 meV per atom in nine of ten, but about one magnetic run in fifty ended in another state."}, "notes": ["The moments are spins alone, and a site's is that within a sphere whose radius is about 0.4 of its atom's shortest bond.", "A label such as Ni1 counts that element's sites, in the structure's order.", "Moments that are too large can reverse the polarisation's sign, as they do in iron.", "In our tests r²SCAN made most magnetic metals' net moments too large, a few by over half. A weak moment can be several times too large, and even a large one may not be real."], "caution": "Some of these results are doubtful; see the notes after them.", "structure": {"cell": {"a": 3.547, "c": 17.74}, "sites": [["Mg", "1a", 0, 0, 0], ["Ni", "1c", 0.5, 0.5, 0], ["Ni", "2e", 0, 0.5, 0.5], ["Ni", "2h", 0.5, 0.5, 0.2038], ["Ni", "2h", 0.5, 0.5, 0.401], ["Ni", "4i", 0, 0.5, 0.1045], ["Ni", "4i", 0, 0.5, 0.3016], ["Ge", "2g", 0, 0, 0.201], ["Ge", "2g", 0, 0, 0.4008]], "relaxed_in": "r²SCAN", "starting_structure": "a calculated one from the Alexandria database"}, "values": {"magnetic_order": "ferromagnetic", "kind_of_order_is_decided_in_this_method": false, "net_moment_μB_per_formula_unit": 2.53, "magnetisation_T": 0.13, "site_moments_μB": {"Ni1": 0.51, "Ni3": 0.22, "Ni4": 0.07, "Ni5": 0.37, "Ni6": 0.14}, "spin_polarisation_at_fermi_level_percent": -62, "list_of_orders": [{"order": "parallel spins", "energy_meV_per_magnetic_atom": 0}, {"order": "the ground state's order", "energy_meV_per_magnetic_atom": 0.6}, {"order": "spins opposed in all of the Ni5–Ni5 pairs at 3.71 Å", "energy_meV_per_magnetic_atom": 21}]}, "ground_state": {"method": "r²SCAN", "program": "dft", "energy_above_hull_meV_per_atom": 23}, "notes_on_the_results": {"notes": ["By their coarse meshes of k-points, the list's energies can be several meV off.", "The polarisation is averaged over about 0.1 eV, and is negative since it favours the minority spin.", "The magnetic order is undecided, since the lowest states are too close to rank with confidence. One of them has opposed spins and no net moment, and the values are for another.", "This is the lowest state found from 40 collinear starts. The list's distances and energies, per magnetic atom, are from rougher runs with fewer k-points, on the structure relaxed from parallel spins. With the full k-points, and relaxed only where that promised a gain, the best other state lies 0.7 meV per magnetic atom higher. The list leaves out further states, from +30 up. The atoms that count as magnetic here are 1/3 of the Ni."]}}